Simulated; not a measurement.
{"formula": "CaAg(SO4)2", "space_group": "P-1", "property": "Bader charges", "method": {"name": "r²SCAN, with Bader's analysis of the density", "program": "our DFT code", "known_error": "In our tests on over 100 crystals, our DFT code's and VASP's mean charges of an element differed by 0.01 e in the median, and by about 0.3 e at most, in perchlorates, where our DFT code's match a calculation with all the electrons."}, "notes": ["Sites are numbered by element in the order of the structure's list, and are given only where an element's atoms differ by 0.05 e or more.", "A Bader charge is not an oxidation state: in a salt it's usually smaller, and in an alloy it also counts how the atoms share the space.", "Our own script averages the atoms' charges, and gives any maximum of the density on a bond between two like atoms of a non-metal or metalloid to those atoms.", "The remaining notes are on the crystal's structure and ground state.", "r²SCAN can choose the wrong magnetic order, or give one to a crystal that really has none."], "caution": "The crystal's structure or ground state is in some doubt; see the notes after the results.", "structure": {"cell": {"a": 5.144, "b": 5.374, "c": 6.623, "alpha": 77.95, "beta": 69.29, "gamma": 68.61}, "sites": [["Ag", "1a", 0, 0, 0], ["Ca", "1g", 0, 0.5, 0.5], ["S", "2i", 0.4022, 0.871, 0.3057], ["O", "2i", 0.2674, 0.2357, 0.7689], ["O", "2i", 0.2905, 0.7503, 0.1799], ["O", "2i", 0.2971, 0.7714, 0.5326], ["O", "2i", 0.3071, 0.162, 0.2645]], "relaxed_in": "r²SCAN", "starting_structure": "a calculated one from the Alexandria database"}, "values": {"mean_charges_e": {"Ag": 1.14, "Ca": 1.7, "S": 4.06, "O": -1.37}, "charges_of_unlike_sites_e": {"O1": -1.33, "O2": -1.32, "O3": -1.41, "O4": -1.42}, "mean_basin_volumes_Å3": {"Ag": 18.4, "Ca": 12.1, "S": 3.4, "O": 14.9}}, "ground_state": {"method": "r²SCAN", "program": "our DFT code", "energy_above_hull_meV_per_atom": 36, "magnetic_order": "antiferromagnetic", "kind_of_order_is_decided_in_this_method": false}, "notes_on_the_results": {"notes": ["The remaining notes are on the crystal's structure and ground state.", "The crystal's relaxation began in space group P-3m1 with 12 atoms in the primitive cell, and didn't keep that symmetry.", "The magnetic order is undecided, since the states that were compared may fill their orbitals differently.", "Against the structure on which the magnetic orders were first compared, the lowest one's relaxation strains the crystal by up to 6.4% and shifts atoms by up to 0.27 Å.", "Without a U, the gap in r²SCAN of a compound with moments on an open d shell can be several times too narrow."]}, "run_times": {"this_property": ["Our DFT code, r²SCAN single point with Bader charges (24 atoms, 144 k-points, spin-polarised): 64 s on 16 vCPUs (AMD EPYC)."]}}